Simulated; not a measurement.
{"formula": "TbTc2", "space_group": "P6_3/mmc", "property": "electron–phonon coupling and superconductivity", "method": {"name": "An attempt at harmonic phonons and their coupling to the electrons by linear response in r²SCAN, without spin–orbit coupling", "program": "our DFT code", "known_error": "In our tests, several metals that have been made had an imaginary phonon in PBEsol, and of the 48 that didn't, three had one in r²SCAN."}, "notes": ["The remaining notes are on the crystal's structure and ground state.", "Tb is calculated as trivalent, with its 4f electrons held in the core, so their moment and levels are left out. Its PAW file is pslibrary's, regenerated with an added f projector that was set by agreement with VASP."], "values": {"electron_phonon_coupling_lambda": null, "superconducting_temperature_without_4f_moments_K": null}, "structure": {"cell": {"a": 5.362, "c": 8.831}, "sites": [["Tb", "4f", "1/3", "2/3", 0.0625], ["Tc", "2a", 0, 0, 0], ["Tc", "6h", 0.829, 0.658, 0.25]], "relaxed_in": "r²SCAN", "starting_structure": "a calculated one from the Materials Project"}, "ground_state": {"method": "r²SCAN", "program": "our DFT code", "energy_above_hull_meV_per_atom": 0, "magnetic_order_without_4f_moments": "none"}, "notes_on_the_results": {"notes": ["No value is given. In r²SCAN it has an imaginary harmonic phonon, of 9.9i meV at q = (0.33, 0.33, 0) in the reciprocal axes of the cell that is given. The crystal may distort, or be held by its atoms' own motion, or the functional may be wrong. Over the two modes of that frequency, Tc has 99% of the atoms' mean square displacement. That displacement is 99% in the plane of a and b. Of the mean square motion between Tc and its nearest neighbours (Tc), 42% is along the bonds and the rest across them."]}, "run_times": {"this_property": ["Our DFT code, r²SCAN single point, 2 runs (12 atoms): 11 s (75 k-points) and 26 s (486 k-points) on 4 vCPUs (Intel Xeon).", "Our DFT code, r²SCAN relaxation, 2 runs (12 atoms, 5 steps): 13 s (245 k-points) and 15 s (486 k-points) on 16 vCPUs (Intel Xeon).", "Our DFT code, r²SCAN DFPT electron–phonon coupling with its ground state, Boltzmann resistivity and Eliashberg equations, stopped early after an imaginary phonon (12 atoms, 144 k-points, 18-point q-mesh): 3.6 min on 60 vCPUs (Intel Xeon).", "Together these used 3.8 vCPU-hours."]}}